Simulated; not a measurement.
{"material": "amorphous Al₆₄Ti₂₀Si₁₆ oxide", "family": "amorphous high-κ oxides", "design": {"base": "Al", "second": "Si", "second_percent": 16, "third": "Ti", "third_percent": 20, "fourth": null, "fourth_percent": 0, "nitrogen": 0}, "nominal_atomic_percent": {"Al": 23.88, "O": 62.69, "Si": 5.97, "Ti": 7.46}, "method": "One cell of this glass, which learned potentials quenched from the melt and DFT then relaxed. One cell's values scatter about the glass's. Springs kept the hot anions from pairing. So fast a quench leaves more disorder than a real glass has, and the composition may really crystallise or unmix. VASP then calculated the cells in r²SCAN+rVV10 at one k-point, without spin. A cell counts as relaxed if no force is over 0.15 eV/Å. A learned potential proposes how the ions follow a strain or a field, and directions in which it slides are pinned. That can leave one cell's modulus a fifth too high. The moduli are Voigt's averages, an upper bound. Neighbours are counted within 1.32 times the cation's usual distance to its three nearest anions, and their means are over the cations. The mean bond length averages each kind of bond's median. The formation energy is from the elements' crystals and molecules, whose runs had their own cutoff and k-meshes, with no correction. The electrons' responses are plain r²SCAN's. The spectrum is of independent electrons on a finer mesh, with the empty bands raised by HSE06's shift. Tauc's line is fitted where α is 30,000 to 200,000 per cm, and no gap is given where it ends well below the cells' lowest transitions. The index is at 633 nm, from ε∞ in a finite field, with that spectrum's dispersion.", "check_against_measurements": {"summary": "Against measurements on dense films and bulk glasses of oxides and oxynitrides, this method's mean error, and its root-mean-square error in a change, were: density 1% low and 5% (45 cases); Young's modulus 18% low and 21% (29 cases); index 1% high and 3% (34 cases); dielectric constant κ 3% low and 37% (76 cases); Tauc gap 13% low and 23% (31 cases, and 1 with no value). Over amorphous materials of all sorts, they were 1% high and 2% for 50 bond lengths, and 1% high and 13% for 53 coordination numbers. No formation energy or thermal conductivity was compared.", "properties": {"density": {"bar": "met", "least_change_taken_as_resolved": "12%"}, "Young's modulus": {"bar": "missed, with an error in a change of 21% (23% among films), against a bar of 11% and 64% for predicting no change", "least_change_taken_as_resolved": "26%"}, "refractive index": {"bar": "missed, with an error in a change of 4.1% among films, against a bar of 3.5% and 19% for predicting no change", "least_change_taken_as_resolved": "7%"}, "dielectric constant κ": {"bar": "missed, with an error in a change of 37% (45% among films), against a bar of 15% and 90% for predicting no change", "least_change_taken_as_resolved": "57%"}, "Tauc gap": {"bar": "missed, with an error in a change of 23%, against a bar of 9% and 39% for predicting no change", "least_change_taken_as_resolved": "26%"}, "mean bond length": {"bar": "missed, with an error in a change of 2.7% among films, against a bar of 2% and 22% for predicting no change", "least_change_taken_as_resolved": "4%"}, "mean coordination number": {"bar": "missed, with an error in a change of 13% (15% among films), against a bar of 10% and 69% for predicting no change", "least_change_taken_as_resolved": "17%"}}}, "atoms_in_the_cell": {"Al": 24, "O": 62, "Si": 6, "Ti": 7}, "density_g_per_cm3": 3.166, "youngs_modulus_gpa": 131.672, "mean_coordination": 4.784, "mean_bond_length_angstrom": 1.827, "formation_energy_ev_per_atom": -3.156, "static_dielectric_constant": 11.817, "refractive_index": 1.778, "tauc_gap_ev": 4.434, "bulk_modulus_gpa": 90.011, "shear_modulus_gpa": 52.409, "electronic_dielectric_constant": 3.08, "hse06_gap_between_levels_at_gamma_ev": 4.666, "failures": [], "structure_from_the_learned_potential": {"cubic_cell_side_angstrom": 10.424, "positions_angstrom": {"Al": [[4.695, 6.778, 9.823], [9.693, 1.806, 9.503], [7.521, 6.721, 3.922], [5.774, 2.221, 0.094], [3.927, 0.774, 5.395], [3.294, 4.227, 1.017], [8.953, 7.981, 6.362], [9.992, 5.559, 9.644], [1.236, 0.091, 4.582], [4.121, 3.544, 5.64], [3.026, 5.273, 8.301], [7.808, 6.078, 8.361], [1.226, 0.426, 7.312], [9.552, 8.898, 9.896], [5.139, 1.225, 7.975], [6.227, 9.53, 10.333], [2.76, 8.267, 4.443], [8.732, 3.753, 6.979], [9.587, 4.256, 4.129], [2.148, 5.065, 3.609], [0.39, 7.122, 4.579], [1.319, 4.306, 6.5], [7.298, 6.168, 1.029], [4.645, 9.798, 2.955]], "O": [[5.464, 0.101, 4.447], [9.362, 3.423, 2.479], [9.015, 10.343, 2.645], [3.577, 5.499, 2.377], [7.933, 4.866, 4.276], [5.733, 3.058, 8.896], [0.335, 5.432, 3.685], [0.955, 8.797, 4.197], [4.58, 2.1, 6.474], [0.672, 5.33, 0.629], [3.725, 0.363, 1.805], [2.184, 0.93, 5.938], [5.86, 6.291, 3.617], [3.712, 2.109, 4.045], [7.9, 8.934, 0.237], [0.273, 7.729, 6.411], [0.098, 7.435, 9.23], [4.394, 4.698, 7.24], [8.091, 7.647, 7.784], [3.548, 1.479, 8.845], [9.399, 5.155, 7.985], [9.276, 10.4, 8.82], [6.776, 0.604, 7.109], [5.536, 4.06, 4.874], [2.171, 6.654, 4.345], [5.487, 6.741, 1.062], [8.998, 7.072, 4.854], [7.146, 4.679, 7.267], [1.721, 9.413, 8.136], [3.646, 5.194, 10.008], [2.108, 2.995, 0.116], [7.919, 2.761, 5.663], [7.443, 2.164, 0.713], [8.345, 6.108, 10.079], [8.278, 9.545, 5.944], [10.24, 1.53, 0.775], [0.166, 9.41, 0.819], [4.042, 8.058, 3.006], [1.633, 5.804, 7.344], [10.288, 0.476, 6.159], [4.542, 10.162, 6.946], [8.839, 2.311, 8.004], [9.829, 3.587, 9.983], [3.359, 7.078, 8.571], [7.067, 8.597, 3.982], [2.029, 3.665, 2.382], [6.026, 9.617, 1.737], [7.019, 2.577, 3.253], [4.475, 2.879, 1.214], [8.099, 7.146, 2.248], [10.192, 3.878, 5.804], [3.022, 8.098, 6.233], [5.238, 8.428, 9.378], [0.921, 1.549, 8.671], [2.163, 3.615, 7.979], [5.814, 0.663, 9.657], [7.115, 4.558, 1.534], [1.074, 0.844, 2.915], [2.514, 4.174, 5.192], [5.762, 8.002, 6.35], [5.991, 5.811, 8.997], [3.141, 9.983, 4.227]], "Si": [[5.764, 4.448, 8.085], [7.755, 3.158, 1.94], [2.284, 2.37, 9.045], [10.384, 0.254, 1.791], [6.969, 3.506, 4.586], [4.75, 6.634, 2.577]], "Ti": [[6.412, 9.616, 5.737], [4.347, 8.397, 7.4], [0.4, 3.625, 1.09], [7.744, 9.062, 2.341], [8.64, 0.623, 7.132], [1.397, 7.687, 7.851], [3.112, 1.866, 2.419]]}}, "structure_relaxed_by_dft": {"cubic_cell_side_angstrom": 10.397, "positions_angstrom": {"Al": [[4.684, 6.761, 9.813], [9.657, 1.807, 9.465], [7.502, 6.686, 3.943], [5.763, 2.213, 0.087], [3.911, 0.758, 5.388], [3.297, 4.208, 1.014], [8.936, 7.971, 6.38], [9.984, 5.561, 9.613], [1.201, 0.099, 4.575], [4.1, 3.518, 5.614], [3.018, 5.262, 8.28], [7.782, 6.066, 8.348], [1.161, 0.442, 7.277], [9.528, 8.911, 9.82], [5.113, 1.215, 7.96], [6.225, 9.505, 10.305], [2.754, 8.246, 4.441], [8.715, 3.773, 6.966], [9.583, 4.239, 4.111], [2.148, 5.056, 3.599], [0.391, 7.099, 4.589], [1.317, 4.296, 6.484], [7.283, 6.134, 1.04], [4.628, 9.769, 2.951]], "O": [[5.455, 0.108, 4.432], [9.347, 3.402, 2.482], [8.988, 10.33, 2.62], [3.569, 5.477, 2.376], [7.925, 4.812, 4.3], [5.71, 3.051, 8.868], [0.337, 5.432, 3.667], [0.947, 8.77, 4.177], [4.553, 2.084, 6.465], [0.69, 5.33, 0.632], [3.712, 0.349, 1.789], [2.177, 0.909, 5.933], [5.844, 6.253, 3.642], [3.697, 2.105, 4.042], [7.896, 8.924, 0.236], [0.279, 7.739, 6.404], [0.093, 7.418, 9.212], [4.377, 4.696, 7.2], [8.06, 7.65, 7.798], [3.532, 1.451, 8.831], [9.373, 5.168, 7.949], [9.249, 0.017, 8.733], [6.732, 0.622, 7.068], [5.534, 4.01, 4.87], [2.179, 6.627, 4.375], [5.484, 6.717, 1.072], [8.969, 7.028, 4.887], [7.126, 4.672, 7.23], [1.647, 9.42, 8.133], [3.65, 5.177, 9.983], [2.111, 3.004, 0.105], [7.905, 2.686, 5.691], [7.438, 2.154, 0.696], [8.322, 6.067, 10.063], [8.257, 9.527, 5.956], [10.217, 1.558, 0.766], [0.182, 9.42, 0.771], [4.041, 8.031, 3.019], [1.617, 5.793, 7.335], [10.245, 0.525, 6.053], [4.54, 10.111, 6.921], [8.794, 2.347, 8.006], [9.83, 3.607, 9.948], [3.343, 7.068, 8.565], [7.059, 8.573, 3.987], [2.032, 3.646, 2.381], [6.011, 9.583, 1.733], [7.026, 2.516, 3.261], [4.474, 2.859, 1.206], [8.073, 7.113, 2.265], [10.167, 3.853, 5.786], [3.001, 8.094, 6.245], [5.24, 8.403, 9.347], [0.899, 1.577, 8.627], [2.177, 3.605, 7.947], [5.808, 0.659, 9.623], [7.087, 4.531, 1.566], [1.074, 0.844, 2.902], [2.499, 4.151, 5.172], [5.756, 7.946, 6.306], [5.973, 5.805, 8.963], [3.135, 9.957, 4.215]], "Si": [[5.743, 4.441, 8.049], [7.741, 3.126, 1.945], [2.276, 2.36, 9.014], [10.362, 0.269, 1.77], [6.965, 3.444, 4.596], [4.746, 6.608, 2.587]], "Ti": [[6.396, 9.578, 5.718], [4.364, 8.351, 7.381], [0.41, 3.618, 1.087], [7.727, 9.032, 2.335], [8.573, 0.735, 7.01], [1.409, 7.687, 7.844], [3.103, 1.849, 2.416]]}}, "run_times": ["melt and quench on the learned potential PET-MAD-S 1.6 (with VASP's single points, to correct its pressure), 6 runs (99 to 102 atoms): 3,537 to 7,525 s each on 4 vCPUs (AMD EPYC, Intel Xeon).", "r²SCAN+rVV10 relaxation in VASP, 6 runs (99 to 102 atoms): 273 to 1,235 s each on 16 vCPUs (AMD EPYC, Intel Xeon).", "r²SCAN response to a field in VASP, 4 runs (99 to 102 atoms): 987 to 1,408 s each on 16 vCPUs (AMD EPYC).", "r²SCAN+rVV10 force constants in VASP, 4 runs (99 to 102 atoms): 800 to 882 s each on 16 vCPUs (AMD EPYC).", "r²SCAN+rVV10 elastic constants in VASP, 6 runs (99 to 102 atoms): 700 to 1,340 s each on 16 vCPUs (AMD EPYC, Intel Xeon).", "HSE06 levels in VASP, 4 runs (99 to 102 atoms): 145 to 202 s each on 16 vCPUs (AMD EPYC, Intel Xeon).", "r²SCAN optical spectrum in VASP, 4 runs (99 to 102 atoms): 495 to 1,287 s each on 16 vCPUs (AMD EPYC)."]}